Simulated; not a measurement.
{"formula": "BaMg2As2", "space_group": "Fddd", "property": "effective masses", "method": {"name": "r²SCAN+rVV10 without spin–orbit coupling or phonons, as the bare bands' conductivity masses, averaged over each edge's carriers at 300 K", "program": "The DFT code and BoltzTraP2 26.3.1", "known_error": "In our tests against HSE06 with spin–orbit coupling, r²SCAN's mean masses were 8% off for the electrons of 12 semiconductors and 13% off for the holes of nine, which were mostly too light."}, "notes": ["A carrier's mass is the harmonic mean over directions.", "The distance to the next band is the least at one k-point, among the states within 0.1 eV of the edge.", "Coordinates of k are in the reciprocal axes of the conventional cell.", "The remaining notes are on the crystal's structure and ground state.", "The gap in r²SCAN+rVV10 is typically 20 to 30% too narrow, by our tests."], "caution": "Some of these results are doubtful; see the notes after them.", "structure": {"origin_choice": 2, "cell": {"a": 8.68, "b": 11.026, "c": 11.346}, "sites": [["Ba", "8a", 0.125, 0.125, 0.125], ["Mg", "16g", 0.125, 0.125, 0.4932], ["As", "16f", 0.125, 0.4224, 0.125]], "relaxed_in": "r²SCAN+rVV10", "starting_structure": "a calculated one from the Alexandria database"}, "values": {"electron_mass_mₑ": 0.32, "electron_masses_by_direction_mₑ": {"along a": 0.16, "along c": 0.51, "along b": 0.79}, "electron_density_of_states_mass_mₑ": 0.4, "effective_density_of_conduction_states_at_300_K_per_cm3": 6.2e+18, "conduction_bottom_at": "Γ", "distance_to_the_next_conduction_band_eV": 0.75, "hole_mass_mₑ": 0.58, "hole_masses_by_direction_mₑ": {"along a": 0.38, "along c": 0.45, "along b": 3.0}, "hole_density_of_states_mass_mₑ": 1.3, "effective_density_of_valence_states_at_300_K_per_cm3": 3.6e+19, "valence_top_at": "near k = (0, 0.44, 0)", "distance_to_the_next_valence_band_eV": 0.0}, "ground_state": {"method": "r²SCAN+rVV10", "program": "dft", "energy_above_hull_meV_per_atom": 68, "magnetic_order": "none"}, "notes_on_the_results": {"notes": ["With spin–orbit coupling the valence top is at Γ, so the holes' masses may differ from these.", "The remaining notes are on the crystal's structure and ground state.", "The crystal lies 68 meV per atom above another structure of this formula, one from the Materials Project in space group P-3m1."]}, "run_times": {"this_property": ["r²SCAN+rVV10 single point with band energies, 2 runs (10 atoms, 32 k-points): 9 s (bands at 1 k-point) and 20 s (bands at 42 k-points) on 4 vCPUs (Intel Xeon).", "r²SCAN+rVV10 single point with band energies, 5 runs (10 atoms, 32 k-points): from 15 s (bands at 175 k-points) to 27 s (bands at 320 k-points) on 16 vCPUs (Intel Xeon), summing to 1.7 min.", "BoltzTraP2, band interpolation and Boltzmann transport (10 atoms, 5 bands, 701 irreducible k-points): 16 s on 4 vCPUs (Intel Xeon).", "Together these used 30 vCPU-minutes."]}}